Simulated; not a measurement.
{"material": "amorphous Si₇₉Al₂₁ oxynitride with 13% N", "nominal_atomic_percent": {"Al": 7.56, "N": 8.32, "O": 55.7, "Si": 28.42}, "how_its_cells_were_made": "The learned potential PET-MAD-S 1.6 cooled 6 melts of about 100 atoms (starting temperature 3900 to 4500 K) at 85 to 98 K/ps, with its pressure corrected to DFT's, to 45% of their starting temperature, and then to 300 K in a few ps. VASP, in r²SCAN+rVV10 without spin, then relaxed each glass's atoms and volume at 0 K. Springs kept the hot anions from pairing. So fast a quench leaves more disorder than a real glass has, and the composition may really crystallise or unmix.", "cells": 6, "density": {"method": "The volume that VASP's r²SCAN+rVV10 gave after the learned potential's quench.", "known_error": "It was 4% from the measured density (root mean square) in 45 oxide glasses and dense films.", "caution": "Some of these results are doubtful; see the notes after them.", "g_per_cm3": 2.49, "notes_on_the_results": {"caution": ["In cell 5, 13% of the volume lies over 2.2 Å from any atom, where another cell of this glass has 1%. Such holes can put the density, the conductivity and the dielectric constants far under a dense film's."]}}, "thermal_conductivity": {"method": "Calculated by the harmonic theory of Allen and Feldman, in r²SCAN+rVV10 without spin, by our plane-wave PAW DFT code. That relaxed each cell's atoms again at its volume, to 0.003 eV/Å, and found its force constants by perturbation theory, at 500 eV and Γ. They were interpolated to 4×4×4 wavevectors, with the long-ranged forces of the Born charges. A mode's diffusivity sums its couplings to the others by the heat flux, and we gave that sum's delta function a Gaussian's standard deviation of 1.5 to 1.6 meV, which is four spacings of the lower half of the modes. The modes have Bose–Einstein statistics, and the structure is frozen at every temperature. Anharmonicity, the long free paths of sound waves, any electrons' heat and a film's interfaces are left out.", "known_error": "It usually reads low, and it failed its check on films. For about 55 bulk oxide glasses at room temperature, it gave a median 0.8 of the measured value, and 0.65 to 1.1 for eight in ten. About a quarter of those were measured as diffusivities, which we multiplied by our own heat capacities. For 19 oxide and nitride films the median was 0.8 too, but that range was 0.5 to 1.6, and it predicted the changes between one laboratory's films no better than assuming none. In–Zn and In–Ga–Zn oxides read 0.45 to 0.75, and no oxide of Hf or Zr could be checked. Other temperatures are nearly unchecked, and the cold values can be much lower still, as Si₃N₄'s was at 100 K.", "numerical_tests": "In tests on three to fourteen oxide cells each, other k-points, a higher cutoff or HSE06 moved the value at 300 K by under 2%. Twice the atoms moved Al₂O₃'s by 2%, and SiO₂'s by −1 ± 8%. VASP's force constants, with our own sum, agreed within 3% in two cells.", "at_300_k_w_per_m_k": 0.969, "its_standard_error_over_the_cells": 0.05, "by_cell_at_300_k_w_per_m_k": {"1": 1.07, "2": 1.11, "3": 0.99, "4": 0.974, "5": 0.773, "6": 0.896}, "thermal_diffusivity_at_300_k_mm2_per_s": 0.528, "by_temperature_w_per_m_k": {"100 K": 0.436, "150 K": 0.637, "200 K": 0.782, "250 K": 0.889, "300 K": 0.969, "400 K": 1.08, "500 K": 1.15, "600 K": 1.19}}, "minimum_thermal_conductivity": {"method": "Cahill and Pohl's formula, for comparison, with the speeds of sound from Voigt's averages of VASP's r²SCAN+rVV10 elastic constants. For those a learned potential proposed how the ions follow a strain.", "known_error": "For about 75 oxides and nitrides, the value at 300 K was a median 1.0 times the measured one, and 0.7 to 1.6 for eight in ten. Such cells' Young's moduli average about a fifth under the measured ones, so the speeds are probably a tenth low.", "longitudinal_and_transverse_speeds_km_per_s": [6.82, 3.93], "at_300_k_w_per_m_k": 1.2, "at_high_temperature_w_per_m_k": 1.4}, "thermodynamics": {"method": "Our harmonic sums over the same r²SCAN+rVV10 modes of our DFT code, at constant volume.", "known_error": "They weren't checked against measurements. They leave out anharmonicity, expansion, the glass transition and the configurational entropy.", "heat_capacity_j_per_g_k": {"100 K": 0.241, "150 K": 0.396, "200 K": 0.529, "250 K": 0.642, "300 K": 0.736, "400 K": 0.879, "500 K": 0.976, "600 K": 1.04}, "vibrational_entropy_at_300_k_j_per_k_and_mole_of_atoms": 13.2, "zero_point_energy_mev_per_atom": 103.0}, "vibrations": {"method": "Our sums over the same harmonic r²SCAN+rVV10 modes and Allen–Feldman diffusivities of our DFT code, with the cells pooled. A participation ratio is 1 where all atoms share a mode's energy equally.", "known_error": "They weren't checked against measurements. In four cells of various glasses, VASP's wavenumbers agreed within about 5 cm⁻¹ (root mean square). So small a cell describes the lowest band poorly, and overstates a localised mode's participation ratio.", "columns": ["per cent of the modes", "their mean diffusivity in mm²/s", "per cent of the conductivity at 300 K", "their mean participation ratio at Γ", "per cent of the infrared intensity at Γ, by the Born charges of every cell"], "by_wavenumber_per_cm": {"0 to 100": [4.1, 1.027, 13.2, 0.45, 0.1], "100 to 200": [11.1, 0.752, 25.6, 0.49, 0.6], "200 to 300": [12.5, 0.614, 21.8, 0.47, 1.5], "300 to 400": [13.6, 0.498, 17.2, 0.49, 5.1], "400 to 500": [11.4, 0.374, 9.5, 0.46, 8.9], "500 to 600": [6.5, 0.316, 3.8, 0.38, 4.6], "600 to 700": [6.3, 0.359, 3.4, 0.35, 5.3], "700 to 800": [8.1, 0.276, 2.7, 0.31, 7.9], "800 to 900": [6.2, 0.161, 1.0, 0.2, 11.5], "900 to 1000": [4.5, 0.106, 0.3, 0.1, 14.1], "1000 to 1100": [8.0, 0.183, 0.8, 0.19, 27.6], "1100 to 1200": [6.0, 0.273, 0.7, 0.19, 10.8], "1200 to 1300": [1.6, 0.215, 0.1, 0.08, 1.7], "1300 to 1400": [0.1, 0.032, 0.0, 0.02, 0.3]}}, "dielectric_response": {"method": "Perturbation theory in r²SCAN+rVV10 by our DFT code, on a shifted 2×2×2 mesh, with the ions' part from the harmonic modes at Γ. One soft mode can dominate that part in a cell, so these are medians over every cell.", "known_error": "These weren't themselves checked against measurements. In 356 oxide cells both constants were a median 2% above those of a method in VASP, whose static constant erred by about 25% against measured oxides. That one was 1.6 to 1.8 times too high for five of nine films with much La or Zr, and only 0.4 to 0.6 of the four highest measured constants, those of Nb₂O₅, SrTa₂O₆, LaLuO₃ and a bismuth borate.", "electronic_dielectric_constant": 2.51, "static_dielectric_constant": 5.23, "mean_born_charges_e": {"Al": 2.7, "N": -2.01, "O": -1.7, "Si": 3.21}}, "run_times": ["r²SCAN+rVV10 relaxation, perturbation theory with a field and Allen–Feldman sums in our DFT code, 6 runs (100 to 103 atoms): 342 to 562 s each on 16 vCPUs (AMD EPYC)."]}